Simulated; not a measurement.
{"formula": "GeN2", "space_group": "Pa-3", "property": "vacancy", "of": {"defect": "N vacancy", "charge": 0}, "method": {"name": "r²SCAN supercell, relaxed in a fixed cell", "program": "dft", "known_error": "In 25 pure metals the vacancy's energy was 0.3 eV from the measured one on average and up to 1.1 eV off, and five vacancies other than O's in compounds with a gap were 0.2 to 1.1 eV too low; no alloy or metallic compound was checked, and of magnetic compounds only two oxides, whose O vacancies were 0.3 and 0.9 eV too high."}, "notes": ["It is in a supercell of 108 atoms that repeats every 10.5 Å.", "Only the neutral defect was calculated, though in a crystal with a gap a charged one may cost less.", "The remaining notes are on the crystal's structure and ground state.", "The gap in r²SCAN is typically 20 to 30% too narrow, by our tests."], "caution": "Some of these results are doubtful; see the notes after them.", "structure": {"cell": {"a": 4.678}, "sites": [["Ge", "4a", 0, 0, 0], ["N", "8c", 0.4103, 0.4103, 0.4103]], "relaxed_in": "r²SCAN", "starting_structure": "a calculated one from the Open Quantum Materials Database"}, "values": {"formation_energy_with_its_atom_put_in_its_element_eV": 2.24, "the_same_with_no_atom_moved_eV": 2.55, "element_as": "N₂ molecules", "change_of_net_moment_muB": 1.0}, "ground_state": {"method": "r²SCAN", "program": "dft", "energy_above_hull_meV_per_atom": 325, "magnetic_order": "none"}, "notes_on_the_results": {"notes": ["Relaxing moves the nearest atom, N, by 0.06 Å outwards.", "The crystal's gap in r²SCAN is 2.97 eV, and the vacancy leaves 1.0 electrons in it, about 0.6 eV above the valence band, and 1.0 empty states in it, about 1.5 eV above the valence band, and 4.0 empty states in it, about 2.5 eV above the valence band (from 2.2 to 2.7 eV in this cell).", "A learned potential (PET-OMat) gave DFT its first guess, and found no other low minimum by pushing the atoms around this vacancy.", "The crystal lies above a mixture that has elemental N, so N's chemical potential in it may be above the element's, which would raise the energy by as much."]}, "run_times": {"this_property": ["The learned potential PET-OMat, relaxations of a supercell with a vacancy (107 atoms, 1 defect position): 29 s on 16 vCPUs (Intel Xeon).", "r²SCAN relaxation in a fixed cell, 3 runs (9 k-points): from 48 s (108 atoms, 4 steps) to 80 s (107 atoms, spin-polarised, 4 steps) on 16 vCPUs (AMD EPYC), summing to 3.2 min.", "r²SCAN single point, 4 runs (107 atoms, spin-polarised): from 60 s (9 k-points) to 5.3 min (3×3×3 k-mesh) on 16 vCPUs (AMD EPYC), summing to 8.3 min.", "r²SCAN single point, 2 runs (12 atoms): 5 s (81 k-points) and 20 s (243 k-points) on 4 vCPUs (AMD EPYC).", "Together these used 3.2 vCPU-hours.", "Its runs, timed or not, include those on the perfect crystal, but not any shared ones behind its element's energy."]}}